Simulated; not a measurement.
{"guest": "C", "face": "ScSi(010)", "about": "C in place of Sc, from the face inwards. That bears on whether it gathers at the face of a growing film of ScSi, or is buried in it. The face was cut from the crystal with a = 3.98, b = 9.87, c = 3.66 Å, with Sc outermost.", "method": "Plane-wave PAW DFT in VASP 6.6.1, with its usual datasets at 450 eV. rev-vdW-DF2 made the structures, from the proposals of the learned potential PET-MAD. RPBE, BEEF-vdW and r²SCAN+rVV10 are single points on those, with all lengths scaled to each one's own lattice. The face is an ideal one, in a small cell with no other defect, and energies are electronic unless they say otherwise. The slab is Sc24Si24, 12.5 Å thick with its lowest 16 atoms held, in a cell of 0.58 nm² by 26.1 Å. Its k-mesh is 3×3 for structures and 4×4 shifted for energies, which are extrapolated from a Gaussian smearing of 0.2 eV, and have a dipole correction. The slab's runs have no spin, and each state was tested for a magnet from one start in rev-vdW-DF2. Against rev-vdW-DF2's, lengths are +1.2% in RPBE, +0.1% in BEEF-vdW, +0.2% in r²SCAN+rVV10. The guest is counted from CH4 less 2 H2, in the gas, and the atom that it replaces from solid Sc, which needn't be in equilibrium with this compound.", "search": "One Sc atom was replaced in each of 3 of its planes. At each site, PET-MAD relaxed 32 starts up to 1.5 Å off the site, and DFT the lowest one or two that stayed within 2.4 Å of it and left the other atoms on theirs. Any structure in which whole planes of the film had slid was set aside, even if lower, since these values are for the unfaulted film. The guest may be lower between the atoms, on top of the face, or where a neighbour has filled the site, none of which is sought here, and nor is any barrier.", "known_errors": ["Our check against measurements, mostly quoted ones, had only lone atoms in pure metals, with no halogen and only two on a lattice site. It added the interstitials' zero-point energies. For the deepest H's energy against the enthalpy of solution in the bulk, in 14 cases (H), rev-vdW-DF2 was off by a mean 0.11 eV (24% of their mean size), and by 21% in the changes between them, which met our mark. The first figure is 42% in RPBE, 52% in BEEF-vdW and 23% in r²SCAN+rVV10. For the face's state against the deepest, beside the enthalpy of segregation, in 15 cases (C, S, Si and H), rev-vdW-DF2 was off by a mean 0.29 eV (23% of their mean size), and by 56% in the changes between them, which missed our mark. The first figure is 25% in RPBE, 25% in BEEF-vdW and 30% in r²SCAN+rVV10. Those on a lattice site were off by 0.70 eV (50%) and 0.75 eV (79%), against measurements that we had marked beforehand as weak.", "In random samples, the differences between a case's states and tops moved by a mean 0.01 eV (1% of their mean size) and at most 0.10 eV, in 174 cases, with two more k-points each way in rev-vdW-DF2. Lone atoms' formation energies then moved by a mean 0.01 eV (1% of their mean size) and at most 0.14 eV, in 171 cases. The Bader charges' grid wasn't tested.", "Our DFT code, a second code with its own datasets, differed on the energies between states and tops by a mean 0.02 eV (1% of their mean size) and at most 0.14 eV, in 122 cases, and in r²SCAN+rVV10 by a mean 0.02 eV (1% of their mean size) and at most 0.15 eV, in 122 cases. It didn't repeat the formation energies.", "On lattice sites, a larger slab moved those differences in rev-vdW-DF2 by a mean 0.11 eV (13% of their mean size) and at most 0.53 eV, in 18 cases, and the formation energies by a mean 0.09 eV (5% of their mean size) and at most 0.59 eV, in 20 cases.", "Between the atoms, a larger slab moved those differences in rev-vdW-DF2 by a mean 0.08 eV (4% of their mean size) and at most 0.37 eV, in 9 cases, and the formation energies by a mean 0.05 eV (4% of their mean size) and at most 0.20 eV, in 9 cases.", "With three times the starts, on the same potential, 1 of 119 states and 1 of 15 tops were new or over 0.05 eV lower."], "sites": [{"site_under_the_outermost_atoms_Å": 0.0, "the_guest_lies": "beside or over the vacancy, rather than in it", "formation_energy_eV": {"rev-vdW-DF2": 4.54, "RPBE": 4.77, "BEEF-vdW": 4.62, "r²SCAN+rVV10": 4.91, "range": "0.37 eV, 8% of their mean size", "signs": "agree"}, "energy_over_that_at_4.8_Å_eV": {"rev-vdW-DF2": -1.4, "RPBE": -1.4, "BEEF-vdW": -1.43, "r²SCAN+rVV10": -1.45, "range": "0.05 eV, 4% of their mean size", "signs": "agree"}, "in_rev-vdW-DF2": {"move_off_the_site_Å": 1.87, "height_over_the_clean_face's_outermost_atoms_Å": -0.23, "nearest_neighbours_Å": {"Si": [1.84, 1.84], "Sc": [2.08, 2.28]}, "bader_charge_e": -2.16, "largest_move_of_a_film_atom_Å": 0.27, "it_and_its_neighbours_Å": "C 0.00 0.00 -0.23; Si 1.84 -0.13 -0.32; Si -1.84 -0.12 -0.32; Sc 0.00 2.06 0.10; Sc 0.00 -0.03 -2.52"}}, {"site_under_the_outermost_atoms_Å": 2.6, "the_guest_lies": "beside or over the vacancy, rather than in it", "formation_energy_eV": {"rev-vdW-DF2": 5.61, "RPBE": 5.86, "BEEF-vdW": 5.69, "r²SCAN+rVV10": 5.99, "range": "0.38 eV, 7% of their mean size", "signs": "agree"}, "energy_over_that_at_4.8_Å_eV": {"rev-vdW-DF2": -0.33, "RPBE": -0.31, "BEEF-vdW": -0.37, "r²SCAN+rVV10": -0.36, "range": "0.06 eV, 18% of their mean size", "signs": "agree"}, "in_rev-vdW-DF2": {"move_off_the_site_Å": 1.8, "height_over_the_clean_face's_outermost_atoms_Å": -2.36, "nearest_neighbours_Å": {"Si": [1.88, 1.88], "Sc": [2.14, 2.22]}, "bader_charge_e": -2.11, "largest_move_of_a_film_atom_Å": 0.25, "it_and_its_neighbours_Å": "C 0.00 0.00 -2.36; Si -1.86 -0.10 -2.10; Si 1.86 -0.10 -2.10; Sc 0.00 2.12 -2.66; Sc 0.00 0.01 -0.13"}}, {"site_under_the_outermost_atoms_Å": 4.8, "the_guest_lies": "beside or over the vacancy, rather than in it", "formation_energy_eV": {"rev-vdW-DF2": 5.94, "RPBE": 6.16, "BEEF-vdW": 6.06, "r²SCAN+rVV10": 6.36, "range": "0.42 eV, 7% of their mean size", "signs": "agree"}, "in_rev-vdW-DF2": {"move_off_the_site_Å": 2.02, "height_over_the_clean_face's_outermost_atoms_Å": -4.21, "nearest_neighbours_Å": {"Si": [2.0, 2.0], "Sc": [2.19, 2.26, 2.26]}, "bader_charge_e": -1.94, "largest_move_of_a_film_atom_Å": 0.23, "it_and_its_neighbours_Å": "C 0.00 0.00 -4.21; Si -0.07 -1.64 -5.34; Si -0.07 1.64 -5.34; Sc 2.11 0.00 -4.80; Sc -0.01 -1.66 -2.68; Sc -0.01 1.66 -2.68"}}], "doubts": ["Some of these results are doubtful; see the notes after them."], "notes_on_the_results": {"doubts": ["The state at 2.6 Å may be a magnet, as its test with spin gave no usable energy.", "The state at 2.6 Å isn't the lowest that was found. A structure with the guest over 2.4 Å from the site lies 0.64 eV lower, in rev-vdW-DF2 on the structures' mesh, and such structures weren't sought for themselves.", "The state at 4.8 Å may be a magnet, as its test with spin gave no usable energy.", "The state at 4.8 Å isn't the lowest that was found. A structure with the guest over 2.4 Å from the site lies 0.17 eV lower, in rev-vdW-DF2 on the structures' mesh, and such structures weren't sought for themselves."]}, "run_times": ["rev-vdW-DF2 single points on a crystal at several volumes in VASP, 2 runs (2 to 4 atoms): 442 to 665 s each on 16 vCPUs (AMD EPYC).", "RPBE single points on a crystal at several volumes in VASP, 2 runs (2 to 4 atoms): 56 to 237 s each on 16 vCPUs (AMD EPYC).", "BEEF-vdW single points on a crystal at several volumes in VASP, 2 runs (2 to 4 atoms): 589 to 801 s each on 16 vCPUs (AMD EPYC, Intel Xeon).", "r²SCAN+rVV10 single points on a crystal at several volumes in VASP, 2 runs (2 to 4 atoms): 231 to 716 s each on 16 vCPUs (AMD EPYC, Intel Xeon).", "a search with the learned potential PET-MAD, 4 runs (48 atoms): 39 to 61 s each on 16 vCPUs (AMD EPYC).", "rev-vdW-DF2 relaxation of a slab in VASP, with the learned potential PET-MAD choosing the steps, 9 runs (48 atoms): 413 to 1,230 s each on 16 vCPUs (AMD EPYC, Intel Xeon).", "rev-vdW-DF2 single point on a slab in VASP, with Bader's charges by critic2, 6 runs (48 atoms): 394 to 533 s each on 16 vCPUs (Intel Xeon).", "RPBE, BEEF-vdW and r²SCAN+rVV10 single points on a slab in VASP, 4 runs (48 atoms): 854 to 1,870 s each on 16 vCPUs (AMD EPYC).", "rev-vdW-DF2 test for spin in VASP, 4 runs (48 atoms): 1,006 to 1,626 s each on 16 vCPUs (AMD EPYC, Intel Xeon).", "rev-vdW-DF2 relaxation of a molecule, and its single points in four functionals, in VASP, 2 runs (2 to 5 atoms): 132 to 153 s each on 16 vCPUs (AMD EPYC)."]}